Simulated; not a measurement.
{"material": "Ni(111) on SiC(110) (zinc blende structure)", "family": "metal films on ceramics with which they would react", "design": {"metal": "Ni(111)", "substrate": "SiC(110)"}, "interface": "Ni(111) on SiC(110) (zinc blende structure)", "metal_structure": "fcc", "model": "A clean film on a clean face, at 0 K. It is strained to a common cell with at least six of its atoms to a layer, and never to a smaller one or a multiple of that, even where the two lattices match, so it usually meets the face at many different sites. The work of adhesion is the work to part them, or twice the metal's surface energy if that is less. The contact angle follows from it by the Young–Dupré equation.", "method": "r²SCAN+rVV10 with PAW at 450 eV, in the DFT code. The learned potential PET-MAD searched for the face's reconstruction and the film's placing, and DFT relaxed the lowest that it found, with the ceramic's lower half held and the film's outer layers rigid. There is no dipole correction. Each material's crystal and surface energy, and an insulator's band edges, were calculated once beforehand, and aren't among this design's timed runs.", "check_against_measurements": {"summary": "This method failed its check. On 45 pairs that would react, changes in the work of adhesion were 1.3 J/m² from those of liquid drops, mostly read at second hand, where 0.45 was allowed and predicting none gives 0.94. Under half of the large changes had the right sign. The drops' works were divided by 0.78, for temperature. A real drop lies on the products of its reaction, while this film lies on the unreacted crystal. The angle was not scored, and the height and any barrier are unchecked.", "properties": {}}, "warnings": ["A barrier below about 1 eV may be no barrier at all, since r²SCAN's Fermi level stops near its own conduction edge, which lies up to 0.8 eV below HSE06's.", "The pair was screened for reactions by a potential with no spin, which can miss this metal's."], "work_of_adhesion_J_per_m2": 3.71, "work_to_part_J_per_m2": 3.71, "work_to_part_before_sides_relax_J_per_m2": 4.47, "work_to_part_by_PET_MAD_J_per_m2": 3.61, "given_back_as_sides_relax_J_per_m2": {"film": 0.18, "ceramic": 0.59}, "contact_angle_degrees": 60, "metal_surface_energy_J_per_m2": 2.47, "ceramic_surface_energy_mean_of_both_faces_J_per_m2": 3.4, "first_layer_above_highest_ceramic_atom_angstrom": 1.76, "first_layer_to_nearest_ceramic_atom": {"Ni–C": {"least_angstrom": 1.95, "mean_angstrom": 2.35, "film_atoms": 10, "film_atoms_near_the_least": 6, "near_means_within_angstrom": 0.35}, "Ni–Si": {"least_angstrom": 2.18, "mean_angstrom": 2.43, "film_atoms": 10, "film_atoms_near_the_least": 5, "near_means_within_angstrom": 0.35}}, "in_the_top_angstrom_of_a_cell_of_the_bare_face": "1 C and 1 Si", "area_angstrom2": 53.6, "film_principal_strains": [0.025, 0.0043], "angle_as_laid_between_film_shortest_in_plane_bond_and_face_shortest_repeat_degrees": 0.0, "k_mesh": [6, 2, 1], "electron_barrier_with_HSE06_edges_eV": 0.63, "ceramic_HSE06_gap_on_its_mesh_eV": 2.22, "barrier_range_over_the_middle_atoms_eV": 0.25, "barrier_definition": "The bulk's HSE06 conduction edge, lined up on the electrostatic potential at the slab's middle atoms, less the slab's r²SCAN+rVV10 Fermi level. The range is the span of those atoms' line-ups. That span is between single sites of a thin, relaxed slab, and isn't the mean's error. In 173 test designs the innermost atoms alone moved the mean by at most about 0.25 eV.", "bulk_HSE06_and_r2SCAN_edges_seconds_on_16_CPUs": 9, "structure_relaxed_by_PET_MAD": {"cell_angstrom": [[0.0, 4.352, 0.0], [-12.308, 0.0, 0.0], [0.0, 0.0, 26.458]], "elements": ["C", "C", "C", "C", "Si", "Si", "Si", "Si", "C", "C", "C", "C", "Si", "Si", "Si", "Si", "C", "C", "C", "C", "Si", "Si", "Si", "Si", "C", "C", "C", "C", "Si", "Si", "Si", "Si", "C", "C", "C", "C", "Si", "Si", "Si", "Si", "C", "C", "C", "C", "Si", "Si", "Si", "Si", "Ni", "Ni", "Ni", "Ni", "Ni", "Ni", "Ni", "Ni", "Ni", "Ni", "Ni", "Ni", "Ni", "Ni", "Ni", "Ni", "Ni", "Ni", "Ni", "Ni", "Ni", "Ni", "Ni", "Ni", "Ni", "Ni", "Ni", "Ni", "Ni", "Ni", "Ni", "Ni", "Ni", "Ni", "Ni", "Ni", "Ni", "Ni", "Ni", "Ni"], "positions_angstrom": [[-7.686, 3.303, 5.5], [-4.609, 3.303, 5.5], [-1.532, 3.303, 5.5], [-10.763, 3.303, 5.5], [-9.224, 4.153, 5.724], [-6.147, 4.153, 5.724], [-3.07, 4.153, 5.724], [-12.301, 4.153, 5.724], [-9.228, 1.123, 7.006], [-6.15, 1.123, 7.006], [-3.073, 1.123, 7.006], [-12.304, 1.123, 7.006], [-7.689, 2.186, 6.974], [-4.612, 2.186, 6.974], [-1.535, 2.186, 6.974], [-10.766, 2.186, 6.974], [-7.693, 3.264, 8.569], [-4.616, 3.264, 8.569], [-1.539, 3.264, 8.569], [-10.77, 3.264, 8.569], [-9.231, 0.0, 8.569], [-6.154, 0.0, 8.569], [-3.077, 0.0, 8.569], [0.0, 0.0, 8.569], [-9.227, 1.091, 10.117], [-6.158, 1.091, 10.117], [-3.084, 1.085, 10.1], [0.007, 1.086, 10.1], [-7.692, 2.179, 10.096], [-4.621, 2.175, 10.101], [-1.538, 2.165, 10.094], [-10.763, 2.175, 10.101], [-7.692, 3.287, 11.622], [-4.641, 3.269, 11.642], [-1.538, 3.269, 11.617], [-10.744, 3.269, 11.642], [-9.224, 0.01, 11.68], [-6.159, 0.01, 11.68], [-3.084, -0.027, 11.645], [-12.3, -0.028, 11.645], [-9.196, 1.075, 13.267], [-6.189, 1.076, 13.267], [-3.086, 1.089, 13.116], [-12.301, 1.09, 13.114], [-7.692, 2.228, 13.136], [-4.62, 2.147, 13.144], [-1.539, 2.125, 13.103], [-10.764, 2.146, 13.144], [-2.768, 4.887, 14.934], [-1.534, 2.752, 15.174], [-5.214, 4.748, 14.919], [-3.923, 2.711, 15.138], [-7.692, 4.656, 14.696], [-6.378, 2.572, 14.927], [-10.167, 4.75, 14.923], [-9.002, 2.573, 14.929], [-12.611, 4.888, 14.935], [-11.454, 2.708, 15.14], [-2.766, 1.928, 17.05], [-1.538, 4.166, 17.017], [-5.238, 1.9, 16.999], [-4.009, 4.139, 16.999], [-7.69, 1.87, 16.934], [-6.479, 4.057, 16.907], [-10.144, 1.9, 17.0], [-8.903, 4.057, 16.908], [-12.616, 1.928, 17.05], [-11.374, 4.139, 16.999], [-2.767, 3.348, 18.957], [-1.536, 1.172, 18.957], [-5.228, 3.348, 18.957], [-3.997, 1.172, 18.957], [-7.69, 3.348, 18.957], [-6.459, 1.172, 18.957], [-10.152, 3.348, 18.957], [-8.921, 1.172, 18.957], [-12.613, 3.348, 18.957], [-11.382, 1.172, 18.957], [-2.767, 4.799, 20.958], [-1.536, 2.623, 20.958], [-5.228, 4.799, 20.958], [-3.998, 2.623, 20.958], [-7.69, 4.799, 20.958], [-6.459, 2.623, 20.958], [-10.152, 4.799, 20.958], [-8.921, 2.623, 20.958], [-12.613, 4.799, 20.958], [-11.382, 2.623, 20.958]]}, "structure_relaxed_by_DFT": {"cell_angstrom": [[0.0, 4.352, 0.0], [-12.308, 0.0, 0.0], [0.0, 0.0, 26.458]], "elements": ["C", "C", "C", "C", "Si", "Si", "Si", "Si", "C", "C", "C", "C", "Si", "Si", "Si", "Si", "C", "C", "C", "C", "Si", "Si", "Si", "Si", "C", "C", "C", "C", "Si", "Si", "Si", "Si", "C", "C", "C", "C", "Si", "Si", "Si", "Si", "C", "C", "C", "C", "Si", "Si", "Si", "Si", "Ni", "Ni", "Ni", "Ni", "Ni", "Ni", "Ni", "Ni", "Ni", "Ni", "Ni", "Ni", "Ni", "Ni", "Ni", "Ni", "Ni", "Ni", "Ni", "Ni", "Ni", "Ni", "Ni", "Ni", "Ni", "Ni", "Ni", "Ni", "Ni", "Ni", "Ni", "Ni", "Ni", "Ni", "Ni", "Ni", "Ni", "Ni", "Ni", "Ni"], "positions_angstrom": [[-7.686, 3.303, 5.5], [-4.609, 3.303, 5.5], [-1.532, 3.303, 5.5], [-10.763, 3.303, 5.5], [-9.224, 4.153, 5.724], [-6.147, 4.153, 5.724], [-3.07, 4.153, 5.724], [-12.301, 4.153, 5.724], [-9.228, 1.123, 7.006], [-6.15, 1.123, 7.006], [-3.073, 1.123, 7.006], [-12.304, 1.123, 7.006], [-7.689, 2.186, 6.974], [-4.612, 2.186, 6.974], [-1.535, 2.186, 6.974], [-10.766, 2.186, 6.974], [-7.693, 3.264, 8.569], [-4.616, 3.264, 8.569], [-1.539, 3.264, 8.569], [-10.77, 3.264, 8.569], [-9.231, 0.0, 8.569], [-6.154, 0.0, 8.569], [-3.077, 0.0, 8.569], [0.0, 0.0, 8.569], [-9.228, 1.102, 10.112], [-6.161, 1.102, 10.112], [-3.085, 1.094, 10.098], [0.004, 1.094, 10.098], [-7.694, 2.19, 10.096], [-4.622, 2.183, 10.1], [-1.54, 2.173, 10.097], [-10.767, 2.183, 10.1], [-7.696, 3.302, 11.628], [-4.64, 3.286, 11.636], [-1.543, 3.276, 11.62], [-10.753, 3.286, 11.636], [-9.232, 0.022, 11.674], [-6.161, 0.023, 11.674], [-3.084, -0.018, 11.642], [-12.31, -0.019, 11.642], [-9.219, 1.11, 13.229], [-6.176, 1.108, 13.231], [-3.087, 1.11, 13.093], [-12.31, 1.11, 13.09], [-7.698, 2.202, 13.117], [-4.62, 2.151, 13.12], [-1.544, 2.125, 13.097], [-10.776, 2.15, 13.12], [-2.78, 4.854, 14.924], [-1.535, 2.726, 15.189], [-5.219, 4.743, 14.942], [-3.94, 2.688, 15.137], [-7.69, 4.667, 14.82], [-6.401, 2.562, 14.951], [-10.161, 4.747, 14.944], [-8.981, 2.564, 14.956], [-12.6, 4.856, 14.924], [-11.438, 2.691, 15.14], [-2.767, 1.903, 17.06], [-1.536, 4.146, 17.022], [-5.228, 1.883, 17.021], [-4.004, 4.111, 17.006], [-7.69, 1.859, 16.967], [-6.474, 4.046, 16.928], [-10.152, 1.884, 17.023], [-8.906, 4.047, 16.93], [-12.612, 1.903, 17.061], [-11.376, 4.113, 17.007], [-2.767, 3.329, 18.983], [-1.536, 1.154, 18.983], [-5.228, 3.329, 18.983], [-3.998, 1.154, 18.983], [-7.69, 3.329, 18.983], [-6.459, 1.154, 18.983], [-10.152, 3.329, 18.983], [-8.921, 1.154, 18.983], [-12.613, 3.329, 18.983], [-11.383, 1.154, 18.983], [-2.767, 4.78, 20.984], [-1.536, 2.604, 20.984], [-5.228, 4.78, 20.984], [-3.998, 2.604, 20.984], [-7.69, 4.78, 20.984], [-6.459, 2.604, 20.984], [-10.152, 4.78, 20.984], [-8.921, 2.604, 20.984], [-12.613, 4.78, 20.984], [-11.383, 2.604, 20.984]]}, "notes_on_the_results": {"warnings": ["By PET-MAD's energies of known phases, these two would react, by 0.31 eV an atom. This is their contact before any new phase has grown."]}, "run_times": ["search of a film's placings with PET-MAD (88 atoms): 85 s on 16 vCPUs (AMD EPYC).", "r²SCAN+rVV10 relaxation of a slab, 5 runs (40 to 88 atoms): 55 to 536 s each on 16 vCPUs (AMD EPYC, Intel Xeon).", "r²SCAN+rVV10 levels of a slab (88 atoms): 334 s on 16 vCPUs (Intel Xeon)."]}